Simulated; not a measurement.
{"fragment": "CN", "formula": "CN", "covered_by": "Si*, 8 in the cell, or 7.6 a nm²", "face": "δ-Ni₂Si(100)", "about": "Part of a network of reactions for the thermal atomic layer deposition of Ni2Si on itself. The slab was cut from the crystal at rev-vdW-DF2's lattice (a = 5.016, b = 3.715, c = 7.040 Å), and is 6.9 Å thick, with its lowest 44% of atoms held and Ni outermost. In rev-vdW-DF2 it had the lowest surface energy, by only 1 to 3%, of 57 endings of 9 low-index faces that aren't polar, each in its smallest cell, at chemical potentials midway between those of the film's equilibria with its two neighbouring solids. In rev-vdW-DF2's tests of this slab with Cl, CO and an adatom, a finer k-mesh than the energies' moved an energy of adsorption by up to 0.007 eV (0.5%), a wider cell (where the site was the same) by 0.009 eV (0.7%), and more held layers by 0.07 eV (5.0%), where the percentages are of those energies' mean size. The film is taken to be this form of the crystal, though it may grow in another, or be amorphous.", "method": "Plane-wave PAW DFT in our DFT code. rev-vdW-DF2 made the structures and vibrations, from starts that learned potentials proposed, and r²SCAN+rVV10, optB88-vdW and RPBE are single points on those structures. optB88-vdW is close kin to rev-vdW-DF2, so their agreement shows little. RPBE has no dispersion, so it binds large fragments too weakly, to the slab and to each other. A star marks what is adsorbed. Energies are electronic, with no zero-point energy unless they say so. PET-MAD ran with D3 dispersion. The slab is Ni48Si24, with its lowest 32 atoms held, in a cell of 1.05 nm² by 25 Å, with a dipole correction. Its k-mesh is 2×2 shifted for structures and 3×3 for energies, which are extrapolated from a Gaussian smearing of 0.2 eV. Each energy had a search for lower electronic states. rev-vdW-DF2's also tested for a magnet, and the other methods have spin only where it found one. In a bond or a structure the slab's atoms are marked (s) and the layer's (l), and z is from the slab's highest atom under the layer alone. Atoms count as bonded within 1.22 times the sum of their covalent radii plus 0.1 Å, and hollows of different stacking aren't told apart. Wavenumbers are with the slab held still, so by the reduced mass the stretch of a bond to one of its atoms is too low, by up to about half where that atom is much the lighter. The layer is held still too, so the stretch of a heavy atom's bond to one of its light atoms can be several times too low. The layer serves as the surface. Its atoms stay near their places in the lowest arrangement found in which all touch the slab, and none of the slab's moves by over about 1.8 Å. Each energy is taken against that layer alone. Whatever the equation names is added to the whole layer. Whether such a layer would form, or last at a process's temperature, isn't tested here.", "the_layer_alone_in_rev-vdW-DF2": {"copies_by_their_bonds": {"Si to 3 Ni and 3 Si": 8}, "contacts_of_bonding_length_between_copies": {"Si–Si": 4}}, "known_errors": ["Against 9 binding energies of H, O and small molecules on Ru, Rh and Ir, derived from measurements, the mean absolute error was 0.33 eV (29% of the mean size) in rev-vdW-DF2, 0.49 (43%) in r²SCAN+rVV10, 0.33 (29%) in optB88-vdW and 0.29 (25%) in RPBE. In rev-vdW-DF2, all of them were too strong. RPBE's error is mostly that of NH₃ and two alkanes, which it binds too weakly or not at all. In rev-vdW-DF2, 7 differences between them of over 0.2 eV (0.61 on average) were 25% off, and 100% had the right sign. So rev-vdW-DF2 missed our pass mark (0.2 eV and 25%, with differences under 50% off and 85% right in sign). Trends between faces are barely tested. No measured case had a halogen, a precursor or a large ligand, or was on Mo or a compound.", "That check is of clean faces. Among spectators only two values were checked, water's binding among O on Ru and CO's barrier to burning among O on Rh (with 0.44 of a layer, against the measured 0.5), and the mean absolute error was 0.18 eV (20% of the mean size) in rev-vdW-DF2, 0.33 (37%) in r²SCAN+rVV10, 0.18 (21%) in optB88-vdW and 0.27 (30%) in RPBE. These are too few for a pass.", "A lower arrangement may exist. A fragment that is no step's reactant has seldom had such a start.", "Of 161 random states and tops on covered faces, a search twice as long from another seed found one lower by over 0.1 eV for 29 (18%), by 1.12 eV at most, and only a higher one for 25. It found one for 1 of the 2 that had none.", "In 14 random cases with no spin in the narrower cells, VASP's r²SCAN+rVV10 gave the saddles' heights over their two ends within 0.008 eV of this program's on average (1.0% of their mean size), and 0.04 eV at worst."], "search": "The learned potential PET-MAD relaxed 40 starts, and then 16 changes to the lowest. Another learned potential relaxed the lowest again, with more starts. DFT relaxed 5 of the proposed structures.", "reaction": "CH4(g) + NH3(g) → CN* + 3.5 H2(g)", "its_energy_eV": {"covered": {"rev-vdW-DF2": 2.59, "r²SCAN+rVV10": 2.89, "optB88-vdW": 2.49, "RPBE": 3.05, "range": "0.56 eV, 20% of their mean size (0.40 eV without RPBE)", "signs": "agree"}, "clean": {"rev-vdW-DF2": 1.95, "r²SCAN+rVV10": 2.12, "optB88-vdW": 1.88, "RPBE": 2.44}}, "rise_from_the_clean_face_eV": {"rev-vdW-DF2": 0.64, "r²SCAN+rVV10": 0.77, "optB88-vdW": 0.61, "RPBE": 0.61, "range": "0.16 eV, 24% of their mean size (0.16 eV without RPBE)", "signs": "agree"}, "in_rev-vdW-DF2": {"bonded": "C to 1 Ni and 2 Si; N to 1 Si", "bonded_on_the_clean_face": "C to 1 Ni; N to 1 Ni", "bonds_to_the_slab_Å": {"C1–Ni(s)": [1.9], "C1–Si(l)": [1.92, 2.32], "N2–Si(l)": [1.88]}, "own_bonds_Å": {"C1–N2": 1.25}, "bader_charge_e": -1.38, "bader_charges_e": {"C1": 0.02, "N2": -1.4}, "work_function_eV": {"the_layer_alone": 4.84, "with_it": 4.98}, "structure_Å": "C1 0.00 0.00 1.68; N2 0.52 -0.84 2.43; Ni(s) 0.54 0.23 -0.13; Si(l) 1.24 -1.85 1.02; Si(l) -1.58 0.91 1.06"}, "run_times": ["a search for a fragment's layers with the learned potential PET-MAD (97 atoms): 3,870 s on 16 vCPUs (AMD EPYC).", "anneals by molecular dynamics, and relaxations with a learned potential, and not DFT (80 atoms): 73 s on one shared H100.", "relaxations with a learned potential, and not DFT, 2 runs (80 to 82 atoms): 1 to 6 s each on one shared H100.", "rev-vdW-DF2 relaxation of a slab in our DFT code, 9 runs (80 to 82 atoms): 43 to 182 s each on 16 vCPUs (AMD EPYC, Intel Xeon).", "rev-vdW-DF2 single point on a slab in our DFT code, with a search for lower electronic states, 5 runs (80 to 82 atoms): 24 to 387 s each on 16 vCPUs (AMD EPYC, Intel Xeon).", "a search for a fragment's poses with the learned potential PET-MAD (82 atoms): 150 s on 16 vCPUs (Intel Xeon).", "r²SCAN+rVV10 single point on a slab in our DFT code, with a search for lower electronic states, 2 runs (80 to 82 atoms): 223 to 229 s each on 16 vCPUs (Intel Xeon).", "optB88-vdW single point on a slab in our DFT code, with a search for lower electronic states, 2 runs (80 to 82 atoms): 67 to 126 s each on 16 vCPUs (Intel Xeon).", "RPBE single point on a slab in our DFT code, with a search for lower electronic states, 2 runs (80 to 82 atoms): 62 to 103 s each on 16 vCPUs (AMD EPYC, Intel Xeon).", "rev-vdW-DF2 force constants of an adsorbate by finite differences in our DFT code (82 atoms): 204 s on 16 vCPUs (AMD EPYC)."]}